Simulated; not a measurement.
{"formula": "MnAs", "space_group": "P6_3/mmc", "property": "relaxed structure and ground state", "method": {"name": "optB86b-vdW", "program": "VASP 6.6.1", "in_general": "The crystal is relaxed with density functional theory in VASP, a plane-wave PAW code, using optB86b-vdW, a nonlocal van der Waals functional, with spin. DFT starts from a learned potential's guess (PET-MAD or PET-OMat) where that lies near the starting structure, and from the starting structure too where the guess goes far. A few collinear magnetic orders are tried wherever a moment survives, and the relaxation keeps the starting symmetry unless such an order lowers it. All this is at 0 K, for perfectly ordered crystals, without zero-point energy, spin–orbit coupling or a Hubbard U. VASP gives the energies, forces and stresses, and our own optimiser moves the atoms and the cell, with the stress corrected for the finite cutoff.", "caveats": ["This functional's exchange is a GGA's, which makes a magnetic insulator's gap far too narrow, or closes it. In our test rev-vdW-DF2 gave NiCl₂ 1.0 eV, where HSE06 gave 4.2.", "It is sometimes given in P6₃mc, a subgroup of this structure's P6₃/mmc."]}, "notes": ["This functional's exchange is a GGA's, which makes a magnetic insulator's gap far too narrow, or closes it. In our test rev-vdW-DF2 gave NiCl₂ 1.0 eV, where HSE06 gave 4.2."], "caution": "Some of these results are doubtful; see the notes after them.", "values": {"volume_Å3_per_atom": 15.44, "density_g_per_cm3": 6.98, "formation_energy_eV_per_atom": -0.237, "band_gap_eV": 0.0, "magnetic_order": "ferromagnetic", "net_spin_moment_μB_per_formula_unit": 2.73, "largest_atomic_spin_moment_μB": 2.72}, "structure": {"cell": {"a": 3.611, "c": 5.468}, "sites": [["Mn", "2a", 0, 0, 0], ["As", "2c", "1/3", "2/3", 0.25]], "relaxed_in": "optB86b-vdW", "starting_structure": "a measured one from the Crystallography Open Database", "before_relaxation": {"space_group": "P6_3/mmc", "cell": {"a": 3.71, "c": 5.691}, "sites": [["Mn", "2a", 0, 0, 0], ["As", "2c", "1/3", "2/3", 0.25]]}}, "measured": ["Measured at an unlisted temperature: a = 3.710 Å and c = 5.691 Å (Wyckoff, Crystal Structures, volume 1, 1963; COD 9008898). That cell is probably in the old kX units, and so may be 0.2% too short. The relaxed volume is 9.0% smaller."], "notes_on_the_results": {"notes": ["Relaxed MnAs: space group P6_3/mmc, 4 atoms in the primitive cell, 15.44 Å³ per atom, 6.98 g/cm³", "Neighbours: Mn has 6 As at 2.49 Å and 2 Mn at 2.73 Å [MnAs₆ octahedron]. As has 6 Mn at 2.49 Å.", "Formation energy: −0.237 eV per atom, from antiferromagnetic γ-Mn (space group I4/mmm, not its usual form) and grey As (space group R-3m).", "Magnetism: undecided, since the lowest states are too close to rank with confidence. One has opposed spins and no net moment, and the results here are for another, which is ferromagnetic, with a net moment of 2.73 μB per formula unit (μ₀M = 1.029 T). The moments within atomic spheres, whose radii are about 0.4 of each atom's shortest bond and so grow with it, are Mn 2.72, As −0.10 μB.", "No state is clearly lower than this one, of those found from ten collinear starts. On the structure relaxed from parallel spins, rougher runs with fewer k-points give the states these energies in meV per Mn, by the share of Mn–Mn pairs that are opposed: parallel, 0; half at 2.73 Å, none at 3.61 Å and none at 6.26 Å, +3.3; none at 2.73 Å, 1/3 at 3.61 Å and 2/3 at 6.26 Å, +15.4; none at 2.73 Å, 2/3 at 3.61 Å and 2/3 at 6.26 Å, +49; all at 2.73 Å, none at 3.61 Å and none at 6.26 Å, +52. With each relaxed and with the full k-points, the best other state lies 0.2 meV per Mn lower. That is within these runs' error, and here parallel spins are shown. The best other state turns over less often than the simplest orders do, as with two layers up and two down, or unevenly, as with one spin in four. The lowest of those simplest orders lies at +18.7 meV per Mn with the full k-points. The list leaves out further states, from +50 up.", "Band gap (optB86b-vdW): none, so it is a metal. The density of states at the Fermi level, averaged over about 0.1 eV, is 0.67 per eV per atom. Its spin polarisation is 24%, in favour of the minority spin."]}, "run_times": {"this_calculation": ["The learned potential PET-OMat, first guess at the structure, which DFT may not use (4 atoms): 8 s on 4 vCPUs (Intel Xeon).", "VASP, optB86b-vdW single point, 11 runs: from 28 s (4 atoms, 486 k-points, light settings) to 4.7 min (8 atoms, 1,125 k-points, spin-polarised) on 16 vCPUs, summing to 16 min.", "VASP, optB86b-vdW single point, 3 runs (16 atoms, 216 k-points, spin-polarised, light settings): 3.8 to 4.0 min each on 32 vCPUs, summing to 12 min.", "The learned potential PET-OMat, finite-difference Hessian to precondition DFT's relaxation, 7 runs: from 8 s to 11 s (both of those: 4 atoms) on 4 vCPUs, summing to 63 s.", "VASP, optB86b-vdW relaxation, 7 runs (spin-polarised): from 2.7 min (4 atoms, 384 k-points, 4 steps) to 12 min (8 atoms, 1,125 k-points, 4 steps) on 16 vCPUs, summing to 46 min.", "VASP, optB86b-vdW single point with band energies (4 atoms, 2,250 k-points, bands at 174 k-points, spin-polarised): 2.0 min on 16 vCPUs (AMD EPYC).", "Together these used 24 vCPU-hours."]}}